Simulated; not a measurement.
{"formula": "Rb2NaErF6", "space_group": "Fm-3m", "property": "phonon spectrum", "method": {"name": "harmonic phonons by finite displacements in r²SCAN", "program": "Our DFT code for the forces and phonopy 4.13 for the interpolation, with our own scripts for the force constants and sums", "known_error": "In our tests of r²SCAN, 11 of 136 crystals with a measured structure had an imaginary mode, and in 7 crystals whose lowest mode was at 20i to 73i cm⁻¹, VASP's lay within 9 cm⁻¹ of it."}, "notes": ["The force constants are from frozen waves at 8 distinct wavevectors, on a superlattice that is at least 24 Å across.", "The LO–TO splitting is from Born charges and ε∞ found by perturbation theory in our DFT code with r²SCAN.", "The zone's boundary is listed only where a wave doubles the cell.", "The dispersion's lines are in the reciprocal axes of the conventional cell, and run from Γ up to the wave that doubles the primitive cell. At ζ = 0 the longitudinal modes have their shift for that direction.", "A negative frequency is an imaginary one.", "Our tests of these vibrations against measurement had no crystal with a partly filled 4f shell in the core.", "The remaining notes are on the crystal's structure and ground state.", "Er is calculated as trivalent, with its 4f electrons held in the core, so their moment and levels are left out. Its PAW file is pslibrary's, regenerated with an added f projector that was set by agreement with VASP.", "The gap in r²SCAN is usually too narrow, but the 4f levels that are left out, above all Pr's and Tb's, can really lie inside a wide gap, and make the real one narrower still."], "caution": "Some of these results are doubtful; see the notes after them.", "structure": {"cell": {"a": 8.78}, "sites": [["Rb", "8c", 0.25, 0.25, 0.25], ["Na", "4a", 0, 0, 0], ["Er", "4b", 0.5, 0.5, 0.5], ["F", "24e", 0.2569, 0, 0]], "relaxed_in": "r²SCAN", "starting_structure": "a calculated one from the Materials Project"}, "values": {"has_imaginary_modes": true, "most_imaginary_frequency_cm-1": -29, "most_imaginary_at": "Γ", "highest_frequency_cm-1": 514, "optical_frequencies_at_gamma_cm-1": [-29, -29, -29, 70, 70, 70, 74, 74, 74, 107, 107, 107, 159, 159, 159, 207, 207, 207, 235, 235, 235, 417, 417, 417, 418, 418, 514], "frequencies_at_zone_boundary_cm-1": {"X": [-18, 52, 52, 59, 60, 60, 73, 73, 86, 96, 104, 104, 119, 123, 123, 157, 157, 168, 168, 176, 230, 243, 243, 275, 417, 417, 418, 423, 464, 505], "L": [49, 49, 60, 65, 65, 66, 73, 73, 76, 77, 77, 84, 98, 127, 127, 168, 168, 184, 184, 195, 219, 229, 229, 262, 401, 401, 432, 432, 477, 511]}, "dispersion_cm-1": {"(ζ, 0, 0)": {"ζ = 0": [-29, -29, -29, 0, 0, 0, 70, 70, 70, 74, 74, 98, 107, 107, 107, 159, 159, 207, 207, 207, 211, 235, 235, 251, 417, 417, 418, 418, 475, 514], "ζ = 1/2": [-24, 35, 35, 60, 60, 65, 67, 68, 68, 74, 74, 107, 113, 115, 115, 158, 158, 190, 190, 191, 219, 240, 240, 259, 417, 417, 418, 420, 470, 511], "ζ = 1": [-18, 52, 52, 59, 60, 60, 73, 73, 86, 96, 104, 104, 119, 123, 123, 157, 157, 168, 168, 176, 230, 243, 243, 275, 417, 417, 418, 423, 464, 505]}, "(ζ, ζ, 0)": {"ζ = 0": [-29, -29, -29, 0, 0, 0, 70, 70, 70, 74, 74, 98, 107, 107, 107, 159, 159, 207, 207, 207, 211, 235, 235, 251, 417, 417, 418, 418, 475, 514], "ζ = 1/2": [48, 50, 53, 62, 65, 67, 68, 70, 74, 75, 78, 98, 103, 120, 132, 158, 160, 184, 190, 201, 202, 229, 254, 256, 401, 418, 419, 432, 473, 510], "ζ = 1": [-18, 52, 52, 59, 60, 60, 73, 73, 86, 96, 104, 104, 119, 123, 123, 157, 157, 168, 168, 176, 230, 243, 243, 275, 417, 417, 418, 423, 464, 505]}, "(ζ, ζ, ζ)": {"ζ = 0": [-29, -29, -29, 0, 0, 0, 70, 70, 70, 74, 74, 98, 107, 107, 107, 159, 159, 207, 207, 207, 211, 235, 235, 251, 417, 417, 418, 418, 475, 514], "ζ = 1/4": [29, 35, 35, 42, 42, 57, 67, 68, 68, 77, 77, 95, 99, 118, 118, 161, 161, 198, 198, 202, 215, 232, 232, 257, 406, 406, 428, 428, 476, 513], "ζ = 1/2": [49, 49, 60, 65, 65, 66, 73, 73, 76, 77, 77, 84, 98, 127, 127, 168, 168, 184, 184, 195, 219, 229, 229, 262, 401, 401, 432, 432, 477, 511]}}, "density_of_states": {"bin_width_cm-1": 40, "percent_of_modes": [3, 29, 12, 10, 12, 8, 6, 0, 0, 0, 13, 3, 3], "percent_imaginary": 0.5}, "mean_frequency_cm-1": null, "zero_point_energy_meV_per_atom": null, "vibrational_entropy_J_per_K_mol_atoms": null, "isochoric_heat_capacity_J_per_K_mol_atoms": null}, "ground_state": {"method": "r²SCAN", "program": "our DFT code", "energy_above_hull_meV_per_atom": 0, "magnetic_order_without_4f_moments": "none"}, "notes_on_the_results": {"notes": ["There are imaginary modes at 3 of the 8 wavevectors that were calculated. The lowest calculated mode is 29i cm⁻¹ at Γ. It has 100% of its kinetic energy on F. F moves furthest. So the crystal would distort at 0 K, unless zero-point motion prevents it. Heat can make such a structure stable, which harmonic phonons can't show.", "The optical frequencies at Γ are without the shift of the longitudinal modes, which takes none above the highest.", "The sums over the modes don't count as values, since they need every mode to be real. With every imaginary mode, which is 0.5% of all, taken as a real one of the same size, the sums over the zone give a mean frequency of 188 cm⁻¹, a zero-point energy of 34.9 meV per atom, and at 298 K an entropy of 36.0 and a heat capacity of 22.7 J/(K·mol of atoms). The lowest gap in the spectrum runs from 133 to 157 cm⁻¹."]}, "run_times": {"this_property": ["Our DFT code, r²SCAN single point, 13 runs: from 10 s (10 atoms, 4×4×4 k-mesh) to 36 s (20 atoms, 32 k-points) on 4 vCPUs (AMD EPYC), summing to 5.2 min.", "Our DFT code, r²SCAN single point, 25 runs (40 atoms, 16 k-points): 15 to 31 s each on 16 vCPUs (AMD EPYC), summing to 9.0 min.", "Our DFT code, r²SCAN DFPT permittivity and Born charges with their ground state (10 atoms, 4×4×4 k-mesh): 20 s on 4 vCPUs (AMD EPYC).", "phonopy, phonon spectrum and thermal properties from given force constants (10 atoms): 3 s on 4 vCPUs (AMD EPYC).", "phonopy, phonon density of states from given force constants (10 atoms): 4 s on 4 vCPUs (AMD EPYC).", "phonopy, phonon dispersion from given force constants (10 atoms): 3 s on 4 vCPUs (AMD EPYC).", "Together these used 2.8 vCPU-hours."]}}